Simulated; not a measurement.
{"formula": "Na2Ge(OH)6", "space_group": "R-3", "property": "relaxed structure and formation energy", "method": {"name": "r²SCAN+rVV10", "program": "dft", "known_error": "On layered crystals in our tests, it missed measured formation enthalpies by 0.08 eV per atom and volumes by 1.9% on average. Its competing phases and elements may have used any of our builds. Put on one zero, their energies agreed within 0.13 meV per atom in nine of ten, but about one magnetic run in fifty ended in another state."}, "notes": ["The hull is built from a list of measured and predicted phases of these elements, in the same method. Most of those were relaxed by a learned potential and then loosely by DFT, which in a few left the potential's cell as it was.", "The formation energy leaves out zero-point energy, which matters with so much hydrogen.", "The formation energy is relative to bcc Na, diamond Ge, O₂ molecules and H₂ molecules.", "Our list of phases has no other structure of this formula, so none was compared.", "The gap in r²SCAN+rVV10 is typically 20 to 30% too narrow, by our tests."], "structure": {"cell": {"a": 5.701, "c": 13.258}, "sites": [["Na", "6c", 0, 0, 0.3053], ["Ge", "3a", 0, 0, 0], ["O", "18f", 0.0353, 0.4221, 0.7474], ["H", "18f", 0.022, 0.5333, 0.8001]], "relaxed_in": "r²SCAN+rVV10", "before_relaxation": {"source": "a calculated one, made by putting other elements into a structure from the Materials Project or the Crystallography Open Database and relaxing it with the learned potential PET-OMat", "space_group": "R-3", "cell": {"a": 6.006, "c": 12.607}, "sites": [["Na", "6c", 0, 0, 0.3055], ["Ge", "3a", 0, 0, 0], ["O", "18f", 0.0347, 0.4481, 0.7515], ["H", "18f", 0.0161, 0.5603, 0.8039]]}}, "values": {"formation_energy_eV_per_atom": -1.456, "energy_above_hull_meV_per_atom": 0, "cohesive_energy_eV_per_atom": 3.95, "band_gap_eV": 4.98, "gap_is_direct": true, "least_direct_gap_eV": 4.98, "density_g_per_cm3": 2.95, "volume_Å3_per_atom": 8.29, "magnetic_order": "none", "dimensions_of_bonding": 2, "is_polar": false, "nearest_neighbours_Å": {"O–H": 0.97, "Ge–O": 1.9, "Na–O": 2.38}, "neighbours": {"Na": "6 O (3 at 2.38 and 3 at 2.42 Å)", "Ge": "6 O at 1.90 Å [GeO₆ octahedron]", "O": "1 H at 0.97 Å, 1 Ge at 1.90 Å and 2 Na at 2.38 and 2.42 Å", "H": "1 O at 0.97 Å, facing 1 O at 2.01 Å (O–H···O 170°)"}, "shortest_distances_of_other_pairs_Å": {"Na–Ge": 3.31, "Na–Na": 3.37}, "lowest_mixture_of_other_formulas": [{"formula": "Na2GeO2(OH)2·5H2O", "space_group": "P2_1", "share_of_atoms": 0.8, "formation_energy_eV_per_atom": -1.313, "structure_is_by_analogy": true}, {"formula": "Na2GeO3", "space_group": "Cmc2_1", "share_of_atoms": 0.2, "formation_energy_eV_per_atom": -1.978, "structure_is_from": "the Materials Project"}], "energy_above_that_mixture_meV_per_atom": -11}, "notes_on_the_results": {"notes": ["DFT reaches this structure both by itself and after a learned potential has taken the relaxation's first steps. No distortion of lower symmetry was looked for, except any that an order of spins or orbitals brings, so the crystal may be unstable against one.", "Through its 6 O, Na shares edges with 3 Na and 3 Ge. Through its 6 O, Ge shares edges with 6 Na.", "The strongest bonds, judged by their lengths, form layers, and the shortest contact between those is H–H at 1.97 Å. Between atoms other than H it is O–O at 2.97 Å.", "The relaxed crystal is itself among the listed phases, one built by analogy with a form of Na₂SnO₆H₆.", "No moments survive from a start with parallel spins.", "The band gap is direct, at Γ."]}, "run_times": {"relaxation_and_ground_state": ["The learned potential PET-MAD, first guess at the structure, which DFT may not use (15 atoms): 15 s on 4 vCPUs (AMD EPYC).", "r²SCAN+rVV10 single point, 2 runs (15 atoms, spin-polarised): 9 s (4×4×4 k-mesh) and 14 s (80 k-points) on 4 vCPUs (Intel Xeon).", "r²SCAN+rVV10 relaxation, 2 runs (15 atoms): 8 s (7×7×7 k-mesh, 2 steps) and 11 s (4×4×4 k-mesh, 11 steps) on 16 vCPUs (Intel Xeon).", "r²SCAN+rVV10 relaxation, 2 runs (15 atoms): 12 s (50 k-points, 7 steps) and 18 s (4×4×4 k-mesh, 10 steps) on 4 vCPUs (Intel Xeon).", "r²SCAN+rVV10 single point with band energies (15 atoms, 4×4×4 k-mesh, bands at 90 k-points): 7 s on 16 vCPUs (Intel Xeon).", "r²SCAN+rVV10 single point with band energies (15 atoms, 4×4×4 k-mesh, bands at 3 k-points): 7 s on 4 vCPUs (Intel Xeon).", "Together these used 12 vCPU-minutes."]}}